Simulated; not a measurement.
{"formula": "BaCu2Sb2", "space_group": "I4/mmm", "property": "electric field gradients and quadrupole couplings", "method": {"name": "r²SCAN", "program": "dft", "known_error": "In our tests on 74 crystals, 83 quadrupole couplings of various elements lay typically 10% from the measured ones, and within 25% four times in five, though small ones can be far off."}, "notes": ["The gradients are for atoms at rest. Vzz is the tensor's principal value of largest size. A coupling is the size of eQVzz/h, for the isotope's tabulated quadrupole moment Q (Stone, IAEA, INDC(NDS)-0833, 2021).", "Spin–orbit coupling is left out, which can move the gradients at and beside Sb. In our tests it moved some heavy elements' by next to nothing, and Bi's in Bi₂Se₃ by over half.", "The remaining notes are on the crystal's structure and ground state.", "A crystal with this formula and space group has been made, but this one began from another, predicted structure, and needn't have the same arrangement of atoms."], "caution": "Some of these results are doubtful; see the notes after them.", "values": {"sites": {"Ba": {"Vzz_1e21_V_per_m2": 0.42, "asymmetry": 0.0, "isotope": "137Ba", "quadrupole_coupling_size_MHz": 2.37, "highest_NQR_line_MHz": 1.19}, "Cu": {"Vzz_1e21_V_per_m2": -0.64, "asymmetry": 0.0, "Vzz_axis": "along c", "isotope": "63Cu", "quadrupole_coupling_size_MHz": 3.39, "highest_NQR_line_MHz": 1.7}, "Sb": {"Vzz_1e21_V_per_m2": 27.1, "asymmetry": 0.0, "isotope": "121Sb", "quadrupole_coupling_size_MHz": 356, "highest_NQR_line_MHz": 107}}}, "structure": {"cell": {"a": 4.619, "c": 11.357}, "sites": [["Ba", "2a", 0, 0, 0], ["Cu", "4d", 0, 0.5, 0.25], ["Sb", "4e", 0, 0, 0.3636]], "relaxed_in": "r²SCAN", "starting_structure": "a calculated one from the Open Quantum Materials Database"}, "ground_state": {"method": "r²SCAN", "program": "dft", "energy_above_hull_meV_per_atom": 36, "magnetic_order": "none"}, "notes_on_the_results": {"notes": ["By Löwdin's projections, Cu's d orbitals hold 9.78 electrons, and dxy + dx²−y² − (dxz + dyz)/2 − dz² is −0.01, with z along the axis of Vzz. These counts move charge from anions to cations, so they compare only between sites with like neighbours, and to about 0.03 electron. A positive imbalance makes Vzz more positive, but uneven p orbitals, which aren't counted, often outweigh it.", "At Ba and Sb, a coarser mesh of k-points may change the gradient by up to a quarter, or by 0.04 × 10²¹ V/m² where it is small.", "The remaining notes are on the crystal's structure and ground state.", "The crystal lies 36 meV per atom above another structure of this formula, one built by analogy with a form of BaNi₂As₂, in space group C2/m.", "Another structure of this formula, one from the Materials Project in space group P4/nmm, lies 33 meV per atom below the crystal."]}, "run_times": {"this_property": ["r²SCAN single point with electric field gradients (5 atoms, 3,888 k-points): 18 s on 16 vCPUs (Intel Xeon).", "r²SCAN single point with electric field gradients (5 atoms, 1,600 k-points): 34 s on 4 vCPUs (Intel Xeon).", "r²SCAN single point (5 atoms, 864 k-points): 26 s on 4 vCPUs (Intel Xeon).", "Together these used 8.8 vCPU-minutes."]}}